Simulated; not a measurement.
{"formula": "SrY2O4", "space_group": "Pnma", "property": "surface energy and band edges", "of": {"face": "(1 0 0)", "termination": "half a plane of Sr, with O at 0.36 Å, O at 1.22 Å, Y2O at 1.72 Å, O at 2.34 Å, O at 2.64 Å, Y2O at 3.26 Å, O at 3.76 Å, O at 4.62 Å, 2 Sr at 5.01 Å and O at 5.40 Å beneath it as cut"}, "method": {"name": "r²SCAN on a slab, with HSE06 for the band edges that are marked so", "program": "dft", "known_error": "In our tests on ten faces, ionisation energies were on average 0.4 eV off in HSE06 and 0.8 in r²SCAN, and up to 1.1 and 1.7 too low (MgO), and seven faces' affinities 0.3 and 0.4 eV off on average, and up to 0.9 and 1.2; the surface energy is untested."}, "notes": ["The band edges are the crystal's own, and leave out the face's states in the gap.", "The cut leaves half of one plane on each side, and a face that ends in a whole plane can have very different values.", "The cut breaks 14.8 Sr–O (2.62 to 2.89 Å) and 4.9 Y–O (2.26 Å) bonds per nm², for the two new faces together.", "The slab is bare and stoichiometric. A learned potential (PET-OMat) chose its cut and starting positions, from which r²SCAN relaxed it, with its middle held. A reconstruction may have been missed.", "The remaining notes are on the crystal's structure and ground state.", "The gap in r²SCAN is typically 20 to 30% too narrow, by our tests."], "values": {"surface_energy_J_per_m2": 1.17, "ionisation_energy_eV": 4.21, "electron_affinity_eV": -0.08, "ionisation_energy_hse06_eV": 4.86, "electron_affinity_hse06_eV": -0.45, "gap_at_face_eV": 3.05, "empty_surface_states_below_conduction_bottom_eV": 1.24, "tensile_surface_stress_averaged_over_directions_N_per_m": -0.5, "outer_atoms_move_out_from_slab_middle_A": {"Sr": -0.24}}, "structure": {"cell": {"a": 10.073, "b": 3.409, "c": 11.921}, "sites": [["Sr", "4c", 0.2472, 0.25, 0.1496], ["Y", "4c", 0.0769, 0.25, 0.3879], ["Y", "4c", 0.0771, 0.25, 0.8895], ["O", "4c", 0.075, 0.25, 0.5774], ["O", "4c", 0.2886, 0.25, 0.825], ["O", "4c", 0.3743, 0.25, 0.5199], ["O", "4c", 0.4855, 0.25, 0.2839]], "relaxed_in": "r²SCAN", "starting_structure": "a measured one from the Crystallography Open Database", "slab": {"atoms": 84, "thickness_A": 30.2, "surface_cell": {"a": 3.41, "b": 11.92, "gamma": 90.0}}}, "ground_state": {"method": "r²SCAN", "program": "dft", "energy_above_hull_meV_per_atom": 0, "magnetic_order": "none"}, "notes_on_the_results": {"notes": ["Another cut of this face gives 1.19 J/m²."]}, "run_times": {"this_property": ["The learned potential PET-OMat, first guess at the structure, which DFT may not use (28 atoms): 10 s on 4 vCPUs (Intel Xeon).", "The learned potential PET-OMat, screening and relaxations of candidate slabs, 4 runs: from 99 s (at most 128 atoms, 1 face) to 7.2 min (at most 128 atoms, 13 faces) on 16 vCPUs, summing to 15 min.", "r²SCAN relaxation in a fixed cell, 7 runs (cell with vacuum): from 49 s (28 atoms, 10 k-points, 8 steps) to 27 min (112 atoms, 6 k-points, 13 steps) on 16 vCPUs, summing to 70 min.", "r²SCAN single point, 5 runs (28 atoms): from 12 s (36 k-points) to 34 s (48 k-points) on 4 vCPUs (AMD EPYC), summing to 1.8 min.", "r²SCAN single point, 12 runs: from 13 s (56 atoms, 18 k-points) to 24 min (84 atoms, 12 k-points, cell with vacuum) on 16 vCPUs (AMD EPYC), summing to 55 min.", "r²SCAN single point with band energies, 3 runs (cell with vacuum): from 4.7 min (56 atoms, 12 k-points, bands at 23 k-points) to 33 min (168 atoms, 6 k-points, bands at 14 k-points) on 16 vCPUs (AMD EPYC), summing to 44 min.", "r²SCAN single point with band energies, 2 runs (28 atoms, bands at 1 k-point): 11 s (24 k-points) and 26 s (12 k-points) on 4 vCPUs (AMD EPYC).", "HSE06 single point with band energies (28 atoms, 12 k-points, bands at 1 k-point): 99 s on 16 vCPUs (Intel Xeon).", "HSE06 single point, 2 runs (8 k-points, cell with vacuum): 3.6 min (28 atoms) and 12 min (56 atoms) on 16 vCPUs (AMD EPYC).", "HSE06 single point (112 atoms, 4 k-points, cell with vacuum): 71 min on 32 vCPUs (AMD EPYC).", "r²SCAN single point, with its SCF unconverged (84 atoms, 12 k-points, cell with vacuum): 4.9 min on 16 vCPUs (AMD EPYC).", "Together these used 94 vCPU-hours.", "These runs were for 5 cuts of its faces together."]}}